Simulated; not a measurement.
{"formula": "LiAgPbBr4", "space_group": "Imma", "property": "orbital make-up of the electronic states", "method": {"name": "r²SCAN+rVV10, with Löwdin's projections of the states", "program": "our DFT code", "known_error": "In our tests on 61 crystals, our DFT code and VASP agreed within 0.05 eV on a centre and 1 point on a share nine times in ten, but another choice of orbitals often changes a share by 10 to 60% of itself, and typically moves a centre by 0.1 eV, or by 0.3 for an early metal's d and 0.7 for a metal's p."}, "notes": ["Our DFT code projects the states on free atoms' orbitals, made orthogonal by Löwdin's method, and our own script averages over energy, so counts and shares are approximate.", "A shell's centre is the mean energy of the middle 80% of its filled states, over all its element's atoms, and its marks are the means around their 10% and 90% points. Its count includes its share of the bonds, so a formally empty shell has one too.", "Energies are from the valence-band top, and states are counted down to −12 eV, or −17 for Pb 6s, Pb 6p and Br 4p. A shell may have gaps between its marks, so its centre is a mean and needn't be a level. Weight in a distant band can pull a mark far out, and the centre too.", "The shares of the highest filled and the lowest empty state are means over any states that are degenerate with them. Those within 0.3 eV can differ, since a flatter band nearby can outweigh that state.", "The rest of the states lies in shells that aren't named, such as most elements' outer s, or in no orbital, as between the atoms. Most metals' empty p shells aren't projected on, so their neighbours' counts and shares take in part of that weight.", "These states are calculated without spin–orbit coupling, which would split Br 4p and Pb 6p.", "The remaining notes are on the crystal's structure and ground state.", "r²SCAN+rVV10 puts Cu's and Ag's filled d levels too high, so such a compound's gap is typically 1 to 2 eV too narrow, and can close.", "With spin–orbit coupling a gap in r²SCAN+rVV10 is usually too narrow, so it needn't be nearer the real one than the gap without."], "values": {"filled_shells": {"Ag 4d": {"electrons_per_atom": 9.9, "centre_eV": -2.05, "lower_mark_eV": -3.3, "upper_mark_eV": -0.7}, "Pb 6s": {"electrons_per_atom": 2.0, "centre_eV": -6.53, "lower_mark_eV": -7.8, "upper_mark_eV": -0.5}, "Pb 6p": {"electrons_per_atom": 1.4, "centre_eV": null, "lower_mark_eV": null, "upper_mark_eV": -1.6}, "Br 4p": {"electrons_per_atom": 5.5, "centre_eV": -2.08, "lower_mark_eV": -3.5, "upper_mark_eV": -0.6}}, "shares_within_0.3_eV_of_the_valence_band_top_percent": {"Br 4p": 71, "Ag 4d": 15, "Pb 6s": 12, "the rest": 1}, "shares_within_0.3_eV_of_the_conduction_band_bottom_percent": {"Pb 6p": 57, "Br 4p": 10, "the rest": 32}, "shares_of_the_highest_filled_state_percent": {"Br 4p": 70, "Ag 4d": 16, "Pb 6s": 13, "the rest": 1}, "shares_of_the_lowest_empty_state_percent": {"Pb 6p": 65, "Br 4p": 7, "the rest": 28}}, "structure": {"cell": {"a": 8.099, "b": 8.626, "c": 11.692}, "sites": [["Li", "4c", 0.25, 0.25, 0.25], ["Ag", "4e", 0, 0.25, 0.6621], ["Pb", "4a", 0, 0, 0], ["Br", "8h", 0, 0.0338, 0.2553], ["Br", "8i", 0.2407, 0.25, 0.4923]], "relaxed_in": "r²SCAN+rVV10", "starting_structure": "a calculated one from the Alexandria database"}, "ground_state": {"method": "r²SCAN+rVV10", "program": "our DFT code", "energy_above_hull_meV_per_atom": 46, "magnetic_order": "none"}, "notes_on_the_results": {"notes": ["Part of Pb 6p lies far down, among the s bands, which pull its lower mark down to −14.3 eV, and can pull its centre too, which comes out at −4.01 eV, so neither is given as a value."]}, "run_times": {"this_property": ["Our DFT code, r²SCAN+rVV10 single point with density of states (14 atoms, 5×5×5 k-mesh, 10×10×10 k-mesh for the density of states): 43 s on 16 vCPUs (Intel Xeon)."]}}